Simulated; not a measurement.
{"formula": "Si", "crystal": "Si", "space_group": "Fd-3m", "property": "how much a point defect lowers the lattice thermal conductivity", "of": {"defect": "Sc on Si's site", "site": "8a (0.125, 0.125, 0.125)", "charge": 0, "unpaired_electrons": 1, "masses_amu": {"Sc": 45.0, "Si": 28.1}, "1e20_per_cm3_as_percent_of_the_atoms": 0.2}, "method": {"programs": "VASP 6.6.1, with our own scripts for the relaxations and force constants", "steps": ["The defect's spin and starting structure were taken from a separate search of ours in VASP, among several structures.", "The aim was to relax it in r²SCAN in supercells of 64 and 216 sites, and in HSE06 and PBEsol in 64, and to take its force constants from moving the nearby atoms by ±0.02 Å, for its scattering of phonons. The runs have a cutoff of 420 eV and one k-point, away from Γ, but for r²SCAN's relaxation in the small supercell, which has 4 symmetric ones."], "sites_in_the_supercells": {"small": 64, "large": 216}}, "no_result": "Its force constants in r²SCAN, in the small supercell, leave one distortion unstable, but relaxing along that gained under 1 meV. So either its well is too flat for these force constants to resolve, or the single k-point has softened it, and no harmonic scattering rates can be given.", "structure": {"host": {"cell_in_Å": {"r²SCAN": {"a": 5.44}, "HSE06": {"a": 5.432}, "PBEsol": {"a": 5.436}}, "sites_in_r²SCAN": [["Si", "8a", 0.125, 0.125, 0.125]], "origin_choice": 2, "starting_structure": "a measured one from the Crystallography Open Database"}}, "run_times": ["r²SCAN relaxation in VASP, 2 runs (64 atoms): 332 to 1,047 s each on 32 vCPUs (AMD EPYC).", "r²SCAN relaxation in VASP, 2 runs (64 atoms): 78 to 103 s each on 16 vCPUs (AMD EPYC, Intel Xeon).", "r²SCAN force constants in VASP, 3 runs (64 atoms): 916 to 1,263 s each on 16 vCPUs (AMD EPYC).", "the change in the force constants, and the supercell's stability, 2 runs: 2 s each on 4 vCPUs (AMD EPYC)."]}